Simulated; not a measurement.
{"material": "amorphous Be₀.₅Si₀.₅O₁.₀₉N₀.₂₇ on Ge", "family": "amorphous insulators on silicon, germanium and other cubic channels", "design": {"channel": "Ge", "host": "Si", "guest": "Be", "share": 0.5, "nitrogen": 0.2}, "what": "one periodic stack of amorphous Be₀.₅Si₀.₅O₁.₀₉N₀.₂₇ and Ge(001), with two interfaces", "formula": "Be35Ge88N22O88Si35", "method": "A stack is periodic, with two abrupt interfaces on Ge(001), and has no native oxide, interlayer, hydrogen or fixed charge. The insulator has just enough extra anions to take the electrons of the faces' cut bonds. The insulator was melted and quenched between the faces by the learned potential PET-MAD, with every mass set to 25 u, under restraints that keep the channel whole, its back bonds free of anions, the anions apart and the film unpolarised. Then r²SCAN relaxed it for up to about eight steps at one k-point, with the channel's inner planes held, and lined up the two sides by the potentials at their atoms. The insulator's edges are medians over 6 cells of the glass alone, which PET-MAD quenched and r²SCAN relaxed. They are from PBE0 with 1/ε∞ of exact exchange, in one snapshot of PET-MAD's zero-point and 300 K vibrations. The channel's edges are HSE06's at r²SCAN's lattice, with the valence edge raised as spin–orbit coupling raises r²SCAN's. The code is our DFT code, but for the channel's lattice and spin–orbit shift and the glass's ε∞, which are VASP's.", "check_against_measurements": {"summary": "This method failed its check, against internal photoemission from one group on 12 channels and photoemission from seven groups on silicon. Between channels, a change in the insulator's conduction edge over the channel's valence edge was 0.68 eV off (root mean square), where 0.5 was allowed and predicting no change gives 0.70. A change of insulator was 0.69 eV off for electrons, against 0.64, and 0.87 for holes, against 0.92. Without silica, both were about twice as far off as predicting no change. Against internal photoemission, the conduction edges of insulators other than silica lay 0.5 eV too low on silicon, on average, and 0.5 eV too high on germanium. Barriers for holes were 0.7 eV too high on average, and Al₂O₃'s and HfO₂'s on silicon 0.9 to 2.3 eV too high. Nine of the alloy channels weren't compared, SiGe among them. The channel's gap, which the barrier for electrons subtracts, is unchecked, as are the density, the permittivity and the bonds.", "properties": {}}, "caveats": ["The potential feels no long-range field, and it sets where the ions near the interface end up, and so the interface's dipole. Melting eight pairs again in r²SCAN moved their mean barriers by up to 0.7 eV, and the standard errors leave that out.", "A stack has a gap if r²SCAN gives it over 0.3 eV at its one k-point. The others are averaged in, and the mean is unsound if they are the majority.", "By our own rule, a cell is partly crystallised if its cations' strongest Bragg peak is over half a perfect crystal's. Glassy ones have 0.15 to 0.4 of it, and some lie between.", "The hybrid's gaps of these glasses can miss those of real films by about 2 eV either way. Silica's is 9.9 eV against a measured 8.9 (Afanas'ev and Stesmans, 2000)."], "this_stack": {"electron_barrier_ev": null, "hole_barrier_ev": null, "r2scan_gap_at_one_k_point_ev": 0.026}, "mean_of_all_stacks": {"electron_barrier_ev": null, "hole_barrier_ev": null, "percent_with_a_gap": 30.0}, "partly_crystallised": false, "strongest_bragg_peak_of_the_cations": 0.227, "mean_atom_of_the_channel_faces": {"bonds_to_insulator_anions": 1.875, "bonds_to_insulator_cations": 0.25, "bonds_along_the_face": 0.125, "share_with_under_four_bonds": 0.062}, "largest_force_left_ev_angstrom": 0.48, "quench_ps": 14.1, "structure_from_learned_potential": {"lattice_angstrom": [[11.361, 0.0, 0.0], [0.0, 11.361, 0.0], [0.0, 0.0, 33.252]], "sites_fractional": [["Ge", 0.972, 0.9709, 0.4321], ["Ge", 0.2428, 0.2561, 0.4162], ["Ge", 0.9727, 0.4898, 0.4423], ["Ge", 0.2727, 0.7946, 0.4203], ["Ge", 0.4317, 0.9675, 0.4231], ["Ge", 0.7436, 0.2762, 0.4411], ["Ge", 0.4691, 0.4712, 0.4279], ["Ge", 0.7548, 0.7721, 0.4165], ["Ge", 0.1073, 0.3917, 0.3851], ["Ge", 0.3616, 0.1197, 0.3772], ["Ge", 0.1122, 0.8804, 0.3814], ["Ge", 0.3716, 0.6276, 0.3857], ["Ge", 0.619, 0.3693, 0.3863], ["Ge", 0.8636, 0.1299, 0.3934], ["Ge", 0.6081, 0.8911, 0.383], ["Ge", 0.8751, 0.6184, 0.3857], ["Ge", 0.9938, 0.2482, 0.3452], ["Ge", 0.2394, 0.9949, 0.3378], ["Ge", 0.9956, 0.743, 0.3416], ["Ge", 0.2454, 0.5013, 0.3425], ["Ge", 0.4998, 0.2457, 0.3414], ["Ge", 0.7488, 0.0093, 0.3437], ["Ge", 0.4999, 0.7482, 0.3419], ["Ge", 0.7457, 0.4967, 0.3433], ["Ge", 0.125, 0.125, 0.2989], ["Ge", 0.375, 0.375, 0.2989], ["Ge", 0.125, 0.625, 0.2989], ["Ge", 0.375, 0.875, 0.2989], ["Ge", 0.625, 0.125, 0.2989], ["Ge", 0.875, 0.375, 0.2989], ["Ge", 0.625, 0.625, 0.2989], ["Ge", 0.875, 0.875, 0.2989], ["Ge", 0.0, 0.0, 0.2562], ["Ge", 0.25, 0.25, 0.2562], ["Ge", 0.0, 0.5, 0.2562], ["Ge", 0.25, 0.75, 0.2562], ["Ge", 0.5, 0.0, 0.2562], ["Ge", 0.75, 0.25, 0.2562], ["Ge", 0.5, 0.5, 0.2562], ["Ge", 0.75, 0.75, 0.2562], ["Ge", 0.125, 0.375, 0.2135], ["Ge", 0.375, 0.125, 0.2135], ["Ge", 0.125, 0.875, 0.2135], ["Ge", 0.375, 0.625, 0.2135], ["Ge", 0.625, 0.375, 0.2135], ["Ge", 0.875, 0.125, 0.2135], ["Ge", 0.625, 0.875, 0.2135], ["Ge", 0.875, 0.625, 0.2135], ["Ge", 0.0, 0.25, 0.1708], ["Ge", 0.25, 0.0, 0.1708], ["Ge", 0.0, 0.75, 0.1708], ["Ge", 0.25, 0.5, 0.1708], ["Ge", 0.5, 0.25, 0.1708], ["Ge", 0.75, 0.0, 0.1708], ["Ge", 0.5, 0.75, 0.1708], ["Ge", 0.75, 0.5, 0.1708], ["Ge", 0.125, 0.125, 0.1281], ["Ge", 0.375, 0.375, 0.1281], ["Ge", 0.125, 0.625, 0.1281], ["Ge", 0.375, 0.875, 0.1281], ["Ge", 0.625, 0.125, 0.1281], ["Ge", 0.875, 0.375, 0.1281], ["Ge", 0.625, 0.625, 0.1281], ["Ge", 0.875, 0.875, 0.1281], ["Ge", 0.0021, 0.9998, 0.0819], ["Ge", 0.254, 0.25, 0.0868], ["Ge", 0.0112, 0.489, 0.088], ["Ge", 0.2553, 0.7523, 0.0834], ["Ge", 0.5048, 0.9973, 0.0846], ["Ge", 0.7542, 0.2485, 0.0815], ["Ge", 0.5004, 0.504, 0.0849], ["Ge", 0.7532, 0.7518, 0.0852], ["Ge", 0.1365, 0.3742, 0.0425], ["Ge", 0.3779, 0.1264, 0.0459], ["Ge", 0.1426, 0.8865, 0.0385], ["Ge", 0.3964, 0.6418, 0.0401], ["Ge", 0.6293, 0.3856, 0.0415], ["Ge", 0.8857, 0.125, 0.0342], ["Ge", 0.6436, 0.8885, 0.0398], ["Ge", 0.8956, 0.6229, 0.0501], ["Ge", 0.0443, 0.2316, 0.9964], ["Ge", 0.259, 0.0291, 0.9945], ["Ge", 0.026, 0.7351, 0.0051], ["Ge", 0.2421, 0.5322, 0.0026], ["Ge", 0.4889, 0.2636, 0.0057], ["Ge", 0.777, 0.9799, 0.9868], ["Ge", 0.5529, 0.7456, 0.995], ["Ge", 0.7629, 0.5259, 0.004], ["Be", 0.5218, 0.0592, 0.6735], ["Be", 0.4146, 0.4035, 0.6547], ["N", 0.571, 0.2139, 0.836], ["O", 0.8215, 0.8471, 0.8321], ["O", 0.858, 0.9693, 0.7753], ["O", 0.9652, 0.4949, 0.6343], ["O", 0.0207, 0.4462, 0.8991], ["Si", 0.4098, 0.0991, 0.5104], ["Si", 0.9212, 0.27, 0.7208], ["Si", 0.0799, 0.0708, 0.8632], ["Be", 0.997, 0.5261, 0.8618], ["N", 0.748, 0.075, 0.8609], ["O", 0.1468, 0.1254, 0.9768], ["Si", 0.8638, 0.5459, 0.6051], ["O", 0.7362, 0.2387, 0.6234], ["Si", 0.208, 0.7734, 0.5823], ["N", 0.4966, 0.7421, 0.7283], ["Be", 0.9543, 0.4443, 0.9395], ["Be", 0.5759, 0.6758, 0.6918], ["O", 0.195, 0.8012, 0.8368], ["Si", 0.4205, 0.8463, 0.7044], ["O", 0.4316, 0.2855, 0.7754], ["Si", 0.5148, 0.1798, 0.7915], ["Si", 0.9375, 0.7787, 0.5955], ["O", 0.9424, 0.9907, 0.7005], ["O", 0.3614, 0.3419, 0.4394], ["Be", 0.4946, 0.1868, 0.8737], ["O", 0.846, 0.6847, 0.6171], ["O", 0.5661, 0.3883, 0.6466], ["N", 0.7605, 0.4768, 0.7788], ["O", 0.1557, 0.5969, 0.7963], ["Si", 0.344, 0.3085, 0.7379], ["O", 0.6459, 0.3365, 0.7242], ["Be", 0.5999, 0.0969, 0.9463], ["Be", 0.093, 0.405, 0.7458], ["Si", 0.5661, 0.9788, 0.5779], ["Si", 0.6624, 0.3535, 0.6113], ["Be", 0.8566, 0.6539, 0.5325], ["Be", 0.0489, 0.6065, 0.5565], ["Si", 0.206, 0.0474, 0.5624], ["O", 0.4542, 0.0604, 0.4643], ["O", 0.3972, 0.293, 0.6122], ["O", 0.7485, 0.639, 0.8433], ["Be", 0.5791, 0.6045, 0.9434], ["Si", 0.7748, 0.6776, 0.7139], ["O", 0.9712, 0.027, 0.8396], ["Si", 0.2719, 0.5102, 0.7931], ["Be", 0.0509, 0.0746, 0.6936], ["Si", 0.4091, 0.4373, 0.9449], ["O", 0.595, 0.465, 0.8381], ["O", 0.8555, 0.8669, 0.4432], ["O", 0.4968, 0.6753, 0.6505], ["Si", 0.475, 0.7049, 0.7757], ["Be", 0.8448, 0.0056, 0.8307], ["O", 0.5313, 0.0741, 0.9039], ["O", 0.7919, 0.7507, 0.9069], ["N", 0.0706, 0.7136, 0.5877], ["O", 0.3856, 0.1052, 0.6674], ["N", 0.9306, 0.9184, 0.6143], ["N", 0.6984, 0.9954, 0.9411], ["O", 0.356, 0.998, 0.9556], ["O", 0.1829, 0.7408, 0.4593], ["Si", 0.9541, 0.4931, 0.6829], ["O", 0.704, 0.7687, 0.6845], ["Be", 0.5941, 0.2764, 0.5222], ["Be", 0.2212, 0.6556, 0.9379], ["O", 0.8064, 0.7486, 0.7551], ["Be", 0.2242, 0.4885, 0.7011], ["O", 0.864, 0.3758, 0.441], ["Be", 0.8677, 0.0406, 0.7357], ["O", 0.412, 0.0654, 0.8031], ["O", 0.8662, 0.5437, 0.9545], ["N", 0.6943, 0.6567, 0.9794], ["O", 0.526, 0.0804, 0.6123], ["O", 0.1681, 0.1763, 0.4512], ["O", 0.4218, 0.3296, 0.6972], ["Si", 0.2259, 0.8612, 0.88], ["Be", 0.4074, 0.9473, 0.776], ["O", 0.0586, 0.1966, 0.8858], ["N", 0.2631, 0.0579, 0.5157], ["Si", 0.4448, 0.5423, 0.5155], ["O", 0.4052, 0.4632, 0.5526], ["Be", 0.0445, 0.9837, 0.5954], ["Si", 0.096, 0.7046, 0.822], ["Be", 0.426, 0.3336, 0.4829], ["O", 0.5885, 0.1906, 0.9754], ["Si", 0.3477, 0.6557, 0.6541], ["O", 0.3606, 0.1933, 0.8667], ["N", 0.0142, 0.3235, 0.9549], ["O", 0.3026, 0.0963, 0.5931], ["O", 0.0473, 0.9971, 0.4757], ["O", 0.0089, 0.7765, 0.7911], ["Be", 0.4077, 0.9954, 0.9144], ["O", 0.3137, 0.7731, 0.6825], ["N", 0.7436, 0.9972, 0.6521], ["O", 0.6919, 0.3139, 0.8895], ["O", 0.6644, 0.8235, 0.5143], ["N", 0.5385, 0.6544, 0.5224], ["O", 0.9179, 0.7716, 0.9678], ["Be", 0.8799, 0.9608, 0.6618], ["O", 0.7463, 0.4701, 0.6045], ["O", 0.1897, 0.086, 0.8305], ["Si", 0.6561, 0.6887, 0.4942], ["O", 0.3761, 0.6064, 0.7856], ["N", 0.6143, 0.8613, 0.8681], ["Si", 0.2144, 0.6721, 0.5015], ["O", 0.866, 0.786, 0.5498], ["O", 0.1748, 0.9175, 0.5863], ["Be", 0.5646, 0.3097, 0.6881], ["O", 0.5027, 0.0235, 0.5374], ["N", 0.3209, 0.7153, 0.6077], ["O", 0.0338, 0.654, 0.8614], ["O", 0.8712, 0.3805, 0.6927], ["O", 0.1034, 0.5956, 0.5155], ["O", 0.6387, 0.7041, 0.4454], ["O", 0.9415, 0.462, 0.8293], ["O", 0.4486, 0.8332, 0.8017], ["N", 0.2467, 0.4235, 0.7488], ["Be", 0.6925, 0.4552, 0.7363], ["O", 0.2906, 0.5299, 0.9479], ["Si", 0.8728, 0.3885, 0.7969], ["O", 0.895, 0.6158, 0.6982], ["O", 0.1712, 0.027, 0.6837], ["O", 0.716, 0.9777, 0.5696], ["O", 0.2482, 0.7701, 0.5345], ["O", 0.6699, 0.5777, 0.7127], ["O", 0.5967, 0.3288, 0.5671], ["N", 0.5085, 0.4529, 0.4791], ["Si", 0.3242, 0.073, 0.843], ["Si", 0.7349, 0.768, 0.8619], ["Be", 0.4813, 0.8671, 0.8472], ["Be", 0.7052, 0.1377, 0.6517], ["Si", 0.0903, 0.3181, 0.9095], ["O", 0.5262, 0.9209, 0.6774], ["Si", 0.7145, 0.2197, 0.8501], ["O", 0.0739, 0.0924, 0.5709], ["O", 0.6046, 0.1645, 0.6834], ["N", 0.3618, 0.9595, 0.7314], ["N", 0.9735, 0.3416, 0.7619], ["Be", 0.6726, 0.1995, 0.7293], ["O", 0.4628, 0.394, 0.9007], ["O", 0.5079, 0.7323, 0.9458], ["Si", 0.6039, 0.4296, 0.8847], ["O", 0.2274, 0.3424, 0.904], ["O", 0.9187, 0.5558, 0.559], ["O", 0.2391, 0.7624, 0.9141], ["O", 0.0834, 0.4791, 0.7038], ["O", 0.3269, 0.5913, 0.4909], ["Si", 0.8165, 0.6848, 0.9481], ["N", 0.5338, 0.8398, 0.5859], ["Be", 0.794, 0.976, 0.6082], ["O", 0.8163, 0.1707, 0.7295], ["Be", 0.4466, 0.339, 0.5656], ["Be", 0.3053, 0.341, 0.8662], ["O", 0.6886, 0.2536, 0.4883], ["O", 0.1362, 0.6414, 0.9783], ["O", 0.1336, 0.9661, 0.8929], ["O", 0.8095, 0.2714, 0.819], ["O", 0.7793, 0.6214, 0.4987], ["Be", 0.6632, 0.8926, 0.6706], ["N", 0.4472, 0.2429, 0.518], ["N", 0.3165, 0.5163, 0.6663], ["O", 0.5947, 0.6519, 0.7927], ["Si", 0.6793, 0.5529, 0.8118], ["Si", 0.8791, 0.8305, 0.7859], ["Be", 0.1581, 0.0767, 0.4819], ["O", 0.3751, 0.3272, 0.9744], ["O", 0.2721, 0.1863, 0.7311], ["Si", 0.3993, 0.1538, 0.6204], ["Be", 0.4618, 0.7501, 0.6109], ["N", 0.3597, 0.9435, 0.8706], ["O", 0.6445, 0.5412, 0.9097], ["O", 0.6012, 0.1228, 0.7601], ["Si", 0.2882, 0.066, 0.7053], ["O", 0.2909, 0.4266, 0.8313], ["Si", 0.6619, 0.9907, 0.8899], ["Be", 0.5542, 0.7769, 0.5447], ["O", 0.0263, 0.2046, 0.6982], ["O", 0.5081, 0.5087, 0.9686], ["Be", 0.7583, 0.8705, 0.5423]]}, "structure_after_r2scan": {"lattice_angstrom": [[11.361, 0.0, 0.0], [0.0, 11.361, 0.0], [0.0, 0.0, 33.252]], "sites_fractional": [["Ge", 0.9701, 0.9645, 0.4324], ["Ge", 0.2336, 0.2566, 0.4179], ["Ge", 0.9123, 0.5074, 0.4684], ["Ge", 0.2691, 0.7875, 0.4224], ["Ge", 0.4272, 0.9632, 0.4249], ["Ge", 0.7302, 0.2682, 0.4433], ["Ge", 0.4653, 0.4643, 0.4289], ["Ge", 0.7601, 0.7638, 0.4151], ["Ge", 0.1007, 0.3971, 0.3836], ["Ge", 0.3596, 0.1195, 0.3776], ["Ge", 0.1123, 0.8757, 0.3821], ["Ge", 0.3698, 0.6241, 0.3866], ["Ge", 0.6152, 0.366, 0.3863], ["Ge", 0.8624, 0.1296, 0.3949], ["Ge", 0.607, 0.8887, 0.3827], ["Ge", 0.8889, 0.6039, 0.3854], ["Ge", 0.9926, 0.2476, 0.3449], ["Ge", 0.2379, 0.9936, 0.3384], ["Ge", 0.9949, 0.7416, 0.3413], ["Ge", 0.2457, 0.5001, 0.3421], ["Ge", 0.4972, 0.2445, 0.3412], ["Ge", 0.7487, 0.0082, 0.3444], ["Ge", 0.4979, 0.7455, 0.3422], ["Ge", 0.7464, 0.4945, 0.3436], ["Ge", 0.125, 0.125, 0.2989], ["Ge", 0.375, 0.375, 0.2989], ["Ge", 0.125, 0.625, 0.2989], ["Ge", 0.375, 0.875, 0.2989], ["Ge", 0.625, 0.125, 0.2989], ["Ge", 0.875, 0.375, 0.2989], ["Ge", 0.625, 0.625, 0.2989], ["Ge", 0.875, 0.875, 0.2989], ["Ge", 0.0, 0.0, 0.2562], ["Ge", 0.25, 0.25, 0.2562], ["Ge", 0.0, 0.5, 0.2562], ["Ge", 0.25, 0.75, 0.2562], ["Ge", 0.5, 0.0, 0.2562], ["Ge", 0.75, 0.25, 0.2562], ["Ge", 0.5, 0.5, 0.2562], ["Ge", 0.75, 0.75, 0.2562], ["Ge", 0.125, 0.375, 0.2135], ["Ge", 0.375, 0.125, 0.2135], ["Ge", 0.125, 0.875, 0.2135], ["Ge", 0.375, 0.625, 0.2135], ["Ge", 0.625, 0.375, 0.2135], ["Ge", 0.875, 0.125, 0.2135], ["Ge", 0.625, 0.875, 0.2135], ["Ge", 0.875, 0.625, 0.2135], ["Ge", 0.0, 0.25, 0.1708], ["Ge", 0.25, 0.0, 0.1708], ["Ge", 0.0, 0.75, 0.1708], ["Ge", 0.25, 0.5, 0.1708], ["Ge", 0.5, 0.25, 0.1708], ["Ge", 0.75, 0.0, 0.1708], ["Ge", 0.5, 0.75, 0.1708], ["Ge", 0.75, 0.5, 0.1708], ["Ge", 0.125, 0.125, 0.1281], ["Ge", 0.375, 0.375, 0.1281], ["Ge", 0.125, 0.625, 0.1281], ["Ge", 0.375, 0.875, 0.1281], ["Ge", 0.625, 0.125, 0.1281], ["Ge", 0.875, 0.375, 0.1281], ["Ge", 0.625, 0.625, 0.1281], ["Ge", 0.875, 0.875, 0.1281], ["Ge", 0.9999, 0.998, 0.0814], ["Ge", 0.249, 0.2536, 0.0883], ["Ge", 0.0096, 0.4904, 0.088], ["Ge", 0.2554, 0.7512, 0.0833], ["Ge", 0.5029, 0.9961, 0.087], ["Ge", 0.755, 0.2498, 0.0826], ["Ge", 0.5003, 0.5037, 0.085], ["Ge", 0.7526, 0.7532, 0.0853], ["Ge", 0.1338, 0.3737, 0.0424], ["Ge", 0.3745, 0.1265, 0.0505], ["Ge", 0.1407, 0.883, 0.0371], ["Ge", 0.3971, 0.6412, 0.04], ["Ge", 0.632, 0.3854, 0.0414], ["Ge", 0.8807, 0.1282, 0.0351], ["Ge", 0.6363, 0.891, 0.0416], ["Ge", 0.8946, 0.6246, 0.0499], ["Ge", 0.0408, 0.231, 0.9978], ["Ge", 0.2625, 0.0341, 0.9973], ["Ge", 0.0229, 0.7314, 0.003], ["Ge", 0.2422, 0.5307, 0.0042], ["Ge", 0.4929, 0.2541, 0.0107], ["Ge", 0.7152, 0.0326, 0.9906], ["Ge", 0.5479, 0.7524, 0.9945], ["Ge", 0.7575, 0.5321, 0.005], ["Be", 0.509, 0.0522, 0.6741], ["Be", 0.406, 0.391, 0.653], ["N", 0.5593, 0.2114, 0.838], ["O", 0.7981, 0.8493, 0.8323], ["O", 0.8444, 0.9557, 0.7694], ["O", 0.9548, 0.4907, 0.6346], ["O", 0.9862, 0.4291, 0.8979], ["Si", 0.3985, 0.0938, 0.5115], ["Si", 0.9057, 0.263, 0.7196], ["Si", 0.0621, 0.0589, 0.8643], ["Be", 0.9795, 0.5165, 0.8619], ["N", 0.7341, 0.0711, 0.8686], ["O", 0.1514, 0.1294, 0.9789], ["Si", 0.8534, 0.5397, 0.6051], ["O", 0.7299, 0.2305, 0.6259], ["Si", 0.1973, 0.7692, 0.5826], ["N", 0.4818, 0.7373, 0.7292], ["Be", 0.932, 0.4345, 0.94], ["Be", 0.5635, 0.6708, 0.6933], ["O", 0.1789, 0.7918, 0.8374], ["Si", 0.4076, 0.8427, 0.7049], ["O", 0.4188, 0.2821, 0.7762], ["Si", 0.5036, 0.1781, 0.793], ["Si", 0.929, 0.7744, 0.5964], ["O", 0.9356, 0.9872, 0.6981], ["O", 0.3541, 0.3381, 0.4409], ["Be", 0.4752, 0.1928, 0.8746], ["O", 0.8348, 0.6788, 0.6164], ["O", 0.558, 0.3799, 0.6469], ["N", 0.7402, 0.4661, 0.7809], ["O", 0.1367, 0.5903, 0.7958], ["Si", 0.3324, 0.3037, 0.7381], ["O", 0.6326, 0.3285, 0.7253], ["Be", 0.5295, 0.0564, 0.9524], ["Be", 0.0777, 0.3978, 0.7457], ["Si", 0.5568, 0.972, 0.5779], ["Si", 0.6554, 0.343, 0.6121], ["Be", 0.8527, 0.6541, 0.5347], ["Be", 0.0445, 0.5986, 0.5584], ["Si", 0.1954, 0.0419, 0.5624], ["O", 0.4435, 0.0605, 0.465], ["O", 0.3877, 0.2875, 0.6132], ["O", 0.7311, 0.6386, 0.8441], ["Be", 0.5709, 0.5988, 0.9465], ["Si", 0.7601, 0.6699, 0.7155], ["O", 0.954, 0.0127, 0.8405], ["Si", 0.2538, 0.5056, 0.7925], ["Be", 0.0404, 0.0725, 0.692], ["Si", 0.4126, 0.4262, 0.9487], ["O", 0.5819, 0.4628, 0.8413], ["O", 0.856, 0.8573, 0.4435], ["O", 0.4859, 0.6668, 0.6513], ["Si", 0.4573, 0.7005, 0.7765], ["Be", 0.8259, 0.9929, 0.8418], ["O", 0.5087, 0.0748, 0.9036], ["O", 0.7779, 0.7507, 0.9069], ["N", 0.0616, 0.7078, 0.5889], ["O", 0.3748, 0.1003, 0.6674], ["N", 0.9201, 0.9139, 0.6141], ["N", 0.6522, 0.9695, 0.9463], ["O", 0.3797, 0.0119, 0.958], ["O", 0.179, 0.7287, 0.4605], ["Si", 0.9395, 0.4881, 0.6831], ["O", 0.6898, 0.7617, 0.6863], ["Be", 0.5846, 0.2599, 0.5239], ["Be", 0.2214, 0.6463, 0.9379], ["O", 0.7882, 0.7325, 0.7583], ["Be", 0.2082, 0.4813, 0.7011], ["O", 0.8259, 0.3911, 0.4499], ["Be", 0.8558, 0.0314, 0.7326], ["O", 0.3977, 0.0625, 0.8038], ["O", 0.8523, 0.5397, 0.9559], ["N", 0.689, 0.6628, 0.981], ["O", 0.5145, 0.0729, 0.6119], ["O", 0.1592, 0.1702, 0.4509], ["O", 0.4103, 0.3267, 0.6974], ["Si", 0.2114, 0.8523, 0.8799], ["Be", 0.3951, 0.9454, 0.7762], ["O", 0.0346, 0.1807, 0.8885], ["N", 0.2535, 0.0514, 0.5161], ["Si", 0.4471, 0.5341, 0.5169], ["O", 0.4091, 0.4598, 0.5553], ["Be", 0.0347, 0.9783, 0.5955], ["Si", 0.0783, 0.695, 0.8233], ["Be", 0.42, 0.3258, 0.484], ["O", 0.5819, 0.1472, 0.9841], ["Si", 0.3377, 0.6515, 0.6545], ["O", 0.3409, 0.1923, 0.8657], ["N", 0.9985, 0.3173, 0.9563], ["O", 0.2912, 0.093, 0.5931], ["O", 0.0422, 0.989, 0.4768], ["O", 0.987, 0.768, 0.7949], ["Be", 0.3896, 0.9972, 0.9118], ["O", 0.302, 0.7662, 0.6829], ["N", 0.7324, 0.9882, 0.6523], ["O", 0.6883, 0.3113, 0.8913], ["O", 0.6644, 0.8157, 0.5132], ["N", 0.546, 0.643, 0.523], ["O", 0.9198, 0.7626, 0.9646], ["Be", 0.8701, 0.954, 0.6609], ["O", 0.7378, 0.4612, 0.6043], ["O", 0.1703, 0.0805, 0.8316], ["Si", 0.6559, 0.682, 0.4927], ["O", 0.3571, 0.603, 0.7863], ["N", 0.5937, 0.8599, 0.8701], ["Si", 0.2125, 0.6637, 0.5031], ["O", 0.8598, 0.7829, 0.5501], ["O", 0.1662, 0.9124, 0.5874], ["Be", 0.5535, 0.3026, 0.6886], ["O", 0.4912, 0.0139, 0.5375], ["N", 0.3122, 0.7091, 0.6079], ["O", 0.0251, 0.6414, 0.864], ["O", 0.8564, 0.3759, 0.6927], ["O", 0.1051, 0.5835, 0.5185], ["O", 0.6443, 0.6929, 0.4442], ["O", 0.9282, 0.4625, 0.8267], ["O", 0.4326, 0.8298, 0.802], ["N", 0.2327, 0.4179, 0.7484], ["Be", 0.6753, 0.4477, 0.7373], ["O", 0.2917, 0.5162, 0.95], ["Si", 0.8567, 0.3799, 0.7977], ["O", 0.8804, 0.6099, 0.699], ["O", 0.161, 0.0257, 0.6823], ["O", 0.7061, 0.973, 0.5691], ["O", 0.239, 0.766, 0.5354], ["O", 0.6549, 0.5701, 0.7141], ["O", 0.5909, 0.3143, 0.5683], ["N", 0.5056, 0.443, 0.4802], ["Si", 0.3063, 0.0697, 0.8425], ["Si", 0.7141, 0.7676, 0.8628], ["Be", 0.4647, 0.8655, 0.8472], ["Be", 0.6953, 0.129, 0.6534], ["Si", 0.0641, 0.3073, 0.9093], ["O", 0.5131, 0.9139, 0.6775], ["Si", 0.7025, 0.213, 0.8531], ["O", 0.0632, 0.0863, 0.5707], ["O", 0.5918, 0.1566, 0.6842], ["N", 0.3485, 0.9558, 0.7316], ["N", 0.9557, 0.3348, 0.7616], ["Be", 0.6589, 0.1908, 0.7297], ["O", 0.464, 0.3811, 0.905], ["O", 0.4919, 0.7197, 0.9477], ["Si", 0.5992, 0.4247, 0.8873], ["O", 0.1993, 0.336, 0.9019], ["O", 0.911, 0.5508, 0.559], ["O", 0.2342, 0.7557, 0.9145], ["O", 0.0688, 0.4732, 0.7041], ["O", 0.3301, 0.5897, 0.4939], ["Si", 0.8081, 0.6851, 0.9477], ["N", 0.5288, 0.8302, 0.5855], ["Be", 0.7824, 0.9702, 0.6082], ["O", 0.8025, 0.1626, 0.7277], ["Be", 0.4414, 0.3312, 0.566], ["Be", 0.2718, 0.3298, 0.8635], ["O", 0.6747, 0.2297, 0.4894], ["O", 0.1373, 0.6353, 0.9788], ["O", 0.1176, 0.955, 0.8941], ["O", 0.7989, 0.2631, 0.8214], ["O", 0.7859, 0.6156, 0.4973], ["Be", 0.651, 0.8849, 0.6711], ["N", 0.4364, 0.2369, 0.5202], ["N", 0.3035, 0.5105, 0.6661], ["O", 0.5748, 0.6442, 0.794], ["Si", 0.6625, 0.5494, 0.8134], ["Si", 0.8602, 0.8256, 0.786], ["Be", 0.151, 0.071, 0.4821], ["O", 0.3837, 0.3104, 0.9764], ["O", 0.2605, 0.1816, 0.7314], ["Si", 0.3889, 0.1473, 0.6203], ["Be", 0.4568, 0.7392, 0.6103], ["N", 0.3402, 0.9404, 0.8704], ["O", 0.6369, 0.5367, 0.9128], ["O", 0.5887, 0.1177, 0.762], ["Si", 0.2769, 0.0623, 0.705], ["O", 0.2708, 0.4205, 0.8305], ["Si", 0.6381, 0.9882, 0.8946], ["Be", 0.5567, 0.7678, 0.5443], ["O", 0.0144, 0.2026, 0.6975], ["O", 0.5081, 0.4996, 0.9733], ["Be", 0.7545, 0.87, 0.5414]]}, "definitions": "The barrier for holes is the channel's valence edge less the insulator's, and that for electrons is the insulator's conduction edge less the channel's. By our own rule, the glass's valence edge passes over one filled level for every 20 anions, which in oxides usually puts it 0.2 to 0.7 eV under the highest, and with nitrogen can put it further. Its conduction edge passes over up to as many empty levels that are spread over fewer than ten atoms.", "notes_on_the_results": {"why_null": "Most of this design's stacks have no gap, so charge can cross their interfaces and pin the line-up. The mean barriers are left null, as are those of each stack with no gap."}, "run_times": ["r²SCAN and HSE06 on the channel's crystal in our DFT code (8 atoms): 44 s on 16 vCPUs (Intel Xeon).", "melt, quench and vibrations of the glass with PET-MAD, 6 runs (132 atoms): 3,693 to 4,147 s each on 4 vCPUs (AMD EPYC).", "r²SCAN relaxation of the glass in our DFT code, 6 runs (132 atoms): 195 to 330 s each on 16 vCPUs (AMD EPYC, Intel Xeon).", "levels of the glass in our DFT code, once with HSE06 and twice with dielectric-dependent PBE0, 6 runs (132 atoms): 140 to 276 s each on 16 vCPUs (AMD EPYC, Intel Xeon).", "melt and quench of the insulator on the channel with PET-MAD, 10 runs (268 atoms): 1,279 to 1,551 s each on 16 vCPUs (AMD EPYC).", "r²SCAN relaxation of the stack in our DFT code, 10 runs (268 atoms): 266 to 785 s each on 16 vCPUs (AMD EPYC, Intel Xeon)."]}